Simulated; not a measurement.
{"formula": "MgRh2Sb", "space_group": "I4/mmm", "property": "orbital make-up of the electronic states", "method": {"name": "r²SCAN, with Löwdin's projections of the states", "program": "our DFT code", "known_error": "In our tests on 61 crystals, our DFT code and VASP agreed within 0.05 eV on a centre and 1 point on a share nine times in ten, but another choice of orbitals often changes a share by 10 to 60% of itself, and typically moves a centre by 0.1 eV, or by 0.3 for an early metal's d and 0.7 for a metal's p."}, "notes": ["Our DFT code projects the states on free atoms' orbitals, made orthogonal by Löwdin's method, and our own script averages over energy, so counts and shares are approximate.", "A shell's centre is the mean energy of the middle 80% of its filled states, over all its element's atoms, and its marks are the means around their 10% and 90% points. Its count includes its share of the bonds, so a formally empty shell has one too.", "Energies are from the Fermi level, and states are counted down to −12 eV, or −17 for Sb 5s and Sb 5p. A shell may have gaps between its marks, so its centre is a mean and needn't be a level. Weight in a distant band can pull a mark far out, and the centre too.", "Densities of states are of both spins, and are converged to about 5%, except beside narrow peaks and in dips. Those at the Fermi level are averaged over about 0.1 eV, so beside a steep edge they take in its tail.", "The rest of the states lies in shells that aren't named, such as most elements' outer s, or in no orbital, as between the atoms. Most metals' empty p shells aren't projected on, so their neighbours' counts and shares take in part of that weight.", "These states are calculated without spin–orbit coupling, which would split Sb 5p."], "structure": {"cell": {"a": 4.238, "c": 6.968}, "sites": [["Mg", "2a", 0, 0, 0], ["Rh", "4d", 0, 0.5, 0.25], ["Sb", "2b", 0, 0, 0.5]], "relaxed_in": "r²SCAN", "starting_structure": "a calculated one from the Alexandria database"}, "values": {"filled_shells": {"Rh 4d": {"electrons_per_atom": 8.7, "centre_eV": -2.89, "lower_mark_eV": -5.1, "upper_mark_eV": -1.4}, "Sb 5s": {"electrons_per_atom": 1.5, "centre_eV": -11.18, "lower_mark_eV": -12.0, "upper_mark_eV": -6.2}, "Sb 5p": {"electrons_per_atom": 3.5, "centre_eV": -5.17, "lower_mark_eV": -6.9, "upper_mark_eV": -1.8}}, "states_at_the_fermi_level_per_eV_per_atom": 0.34, "mean_states_per_eV_per_atom_in_ranges_from_the_fermi_level": {"−1.5 to 0 eV": 0.42, "−0.3 to 0 eV": 0.29, "0 to 0.3 eV": 0.4, "0 to 1.5 eV": 0.47}, "shares_at_the_fermi_level_percent": {"Rh 4d": 62, "Sb 5p": 20, "Sb 5s": 5, "the rest": 13}, "states_at_the_fermi_level_per_eV_per_atom_of_its_element": {"Rh 4d": 0.41, "Sb 5s": 0.069, "Sb 5p": 0.27}}, "ground_state": {"method": "r²SCAN", "program": "our DFT code", "energy_above_hull_meV_per_atom": 45, "magnetic_order": "none"}, "notes_on_the_results": {"notes": ["Within 1.5 eV of the Fermi level the density of states, per eV and atom and averaged over about 0.1 eV, is highest (1.00) at +0.45 eV. It stays above half of that from +0.28 to +0.68 eV. Within 1.5 eV of the Fermi level it is lowest (0.21) at the upper end of that range."]}, "run_times": {"this_property": ["Our DFT code, r²SCAN single point with density of states (4 atoms, 10×10×10 k-mesh, 19×19×19 k-mesh for the density of states): 33 s on 4 vCPUs (Intel Xeon)."]}}